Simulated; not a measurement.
{"formula": "Ba3ZnNb2O9", "space_group": "P-3m1", "property": "Seebeck coefficient against doping and temperature", "of": {"carriers": "electrons"}, "method": {"name": "Boltzmann equation at a constant relaxation time, on r²SCAN's bands with spin–orbit coupling", "program": "The DFT code and BoltzTraP2 26.3.1"}, "notes": ["BoltzTraP2 interpolated the bands from 143 k-points that symmetry leaves distinct, and misses further points near the edges by about 4 meV.", "Each mass is that of one parabolic band with as many electrons and the same conductivity or Seebeck coefficient.", "The values without an axis are for grains of all orientations side by side.", "While one sign of carrier conducts, the coefficient depends on how the relaxation time changes with energy, and not on its length. The second set of values has scattering in proportion to the density of states, which in doped crystals missed measurements by more, nearly always falling short, and sometimes had the wrong sign.", "Doping only moves the Fermi level in the static crystal's bands, which is crude at 10²¹ per cm³. Phonon drag and polarons are left out, and whether the crystal can be so doped or so heated isn't calculated.", "The remaining notes are on the crystal's structure and ground state.", "In a wide-gap oxide of Ti, V, Nb, Ta, Mo or W, the gap in r²SCAN is typically 0 to 15% below the measured edge of absorption, by our tests."], "caution": "Some of these results are doubtful; see the notes after them.", "structure": {"cell": {"a": 5.789, "c": 7.11}, "sites": [["Ba", "1a", 0, 0, 0], ["Ba", "2d", "1/3", "2/3", 0.3352], ["Zn", "1b", 0, 0, 0.5], ["Nb", "2d", "1/3", "2/3", 0.8227], ["O", "3e", 0.5, 0, 0], ["O", "6i", 0.1722, 0.8278, 0.6757]], "relaxed_in": "r²SCAN", "starting_structure": "a calculated one from the Materials Project"}, "values": {"net_doping_per_cm3": [1e+18, 1e+19, 1e+20, 1e+21], "seebeck_coefficient_microvolt_per_K": {"300 K": [-533, -340, -185, -111], "600 K": [-711, -514, -327, -168], "900 K": [-784, -585, -390, -205]}, "seebeck_coefficient_with_scattering_by_density_of_states_microvolt_per_K": {"300 K": [-436, -242, -76, -38], "600 K": [-567, -370, -185, -78], "900 K": [-660, -462, -271, -126]}, "seebeck_coefficient_by_axis_microvolt_per_K": {"a": {"300 K": [-532, -339, -183, -111], "600 K": [-712, -515, -327, -171], "900 K": [-788, -590, -394, -211]}, "c": {"300 K": [-537, -344, -192, -111], "600 K": [-710, -513, -324, -157], "900 K": [-768, -570, -374, -184]}}, "conductivity_over_relaxation_time_1e18_per_ohm_m_s": {"300 K": [0.023, 0.23, 2.1, 18], "600 K": [0.019, 0.19, 1.8, 17], "900 K": [0.017, 0.17, 1.7, 16]}, "conductivity_over_relaxation_time_by_axis_1e18_per_ohm_m_s": {"a": {"300 K": [0.026, 0.26, 2.4, 20], "600 K": [0.022, 0.22, 2.1, 20], "900 K": [0.019, 0.19, 1.9, 18]}, "c": {"300 K": [0.016, 0.16, 1.4, 14], "600 K": [0.013, 0.13, 1.3, 12], "900 K": [0.011, 0.11, 1.1, 10]}}, "fermi_level_above_the_conduction_band_bottom_eV": {"300 K": [-0.09, -0.03, 0.05, 0.17], "600 K": [-0.26, -0.14, -0.02, 0.14], "900 K": [-0.47, -0.29, -0.11, 0.1]}, "conductivity_mass_in_electron_masses": {"300 K": [1.2, 1.2, 1.4, 1.5], "600 K": [1.5, 1.5, 1.5, 1.6], "900 K": [1.7, 1.7, 1.7, 1.8]}, "seebeck_mass_in_electron_masses": {"300 K": [1.4, 1.4, 1.8, 4.1], "600 K": [2.7, 2.7, 2.9, 3.6], "900 K": [3.2, 3.2, 3.2, 3.3]}, "highest_power_factor_over_relaxation_time_1e10_W_per_m_K2_s": {"300 K": 22, "600 K": 48, "900 K": 66}, "doping_at_that_power_factor_per_cm3": {"300 K": 1e+21, "600 K": 1e+21, "900 K": 1e+21}, "seebeck_coefficient_at_that_power_factor_microvolt_per_K": {"300 K": -111, "600 K": -168, "900 K": -205}, "gap_of_these_bands_eV": 3.34}, "ground_state": {"method": "r²SCAN", "program": "dft", "energy_above_hull_meV_per_atom": 0, "magnetic_order": "none"}, "notes_on_the_results": {"notes": ["The bands have a gap of 3.34 eV, against a gap of 3.36 eV without spin–orbit coupling.", "Within 0.3 eV of their bottom, the conduction bands have minima at Γ (one valley), at Γ (one valley, 0.15 eV higher) and at Γ (one valley, 0.21 eV higher).", "The highest power factor is sought among the dopings of 10¹⁷ to 10²¹ per cm³ that give the coefficient the carriers' own sign, and leave the Fermi level within 0.5 eV of the gap. At 300, 600 and 900 K it is still rising at one of those limits."], "on_the_method": {"known_error": "In our only tests with gaps over 1 eV in r²SCAN, on three oxides and TiCoSb, whose gaps reach 2.2 eV, it fell short of all 14 measured coefficients, typically by a third."}}, "run_times": {"this_property": ["r²SCAN+SOC single point with band energies, 2 runs (15 atoms, 4×4×4 k-mesh): 13 s (bands at 31 k-points) and 38 s (bands at 152 k-points) on 16 vCPUs (AMD EPYC).", "BoltzTraP2, band interpolation and Boltzmann transport (15 atoms, 16 bands, 143 irreducible k-points): 6 s on 4 vCPUs (AMD EPYC).", "BoltzTraP2, band interpolation and search for valleys (15 atoms, 16 bands, 143 irreducible k-points): 2 s on 4 vCPUs (AMD EPYC).", "Together these used 14 vCPU-minutes."]}}